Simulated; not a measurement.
{"formula": "CaYb2O4", "space_group": "Pnma", "property": "effective masses", "method": {"name": "r²SCAN without spin–orbit coupling or phonons, as the bare bands' conductivity masses, averaged over each edge's carriers at 300 K", "program": "The DFT code and BoltzTraP2 26.3.1"}, "notes": ["A carrier's mass is the harmonic mean over directions.", "The distance to the next band is the least at one k-point, among the states within 0.1 eV of the edge.", "A density-of-states mass is that of one band with both spins which would hold as many carriers.", "Spin–orbit coupling on its heavy atoms can change the masses markedly.", "The moments are held in their order, which a real crystal may have lost at 300 K. Another order, even of nearly the same energy, can halve or double a heavy mass.", "Values are capped at 50 mₑ. A heavier mass is only rough, and the interpolation's noise can make it far too light.", "Coordinates of k are in the reciprocal axes of the conventional cell.", "The remaining notes are on the crystal's structure and ground state.", "r²SCAN binds trivalent Yb too weakly, by about 0.6 eV for each Yb atom beyond its usual error, and divalent YbCl₂ by 0.4, in our tests against measurement. It also puts Yb's filled 4f levels too high, which narrows the gap of a compound of divalent Yb or closes it.", "Beside the open 4f shell of trivalent Ce, Eu or Yb, the gap in r²SCAN usually opens at the 4f levels, and was 4 to 8 times too narrow in our tests on five oxides.", "With spin–orbit coupling a gap in r²SCAN is usually too narrow, so it needn't be nearer the real one than the gap without.", "r²SCAN can choose the wrong magnetic order, or give one to a crystal that really has none."], "caution": "Some of these results are doubtful; see the notes after them.", "structure": {"cell": {"a": 9.685, "b": 3.311, "c": 11.54}, "sites": [["Ca", "4c", 0.2458, 0.25, 0.1474], ["Yb", "4c", 0.082, 0.25, 0.3878], ["Yb", "4c", 0.0749, 0.25, 0.8886], ["O", "4c", 0.0753, 0.25, 0.5815], ["O", "4c", 0.2835, 0.25, 0.816], ["O", "4c", 0.3648, 0.25, 0.518], ["O", "4c", 0.5011, 0.25, 0.2891]], "relaxed_in": "r²SCAN", "starting_structure": "a measured one from the Crystallography Open Database"}, "values": {"electron_mass_mₑ": 27, "electron_masses_by_direction_mₑ": {"along b": 11, "along a": "over 50", "along c": "over 50"}, "electron_density_of_states_mass_mₑ": 13, "effective_density_of_conduction_states_at_300_K_per_cm3": 1.2e+21, "conduction_bottom_at": "zone-boundary point k = (0, 0.5, 0.5)", "distance_to_the_next_conduction_band_of_its_spin_eV": 0.0, "distance_to_the_conduction_bottom_of_the_other_spin_eV": 3.05, "hole_mass_mₑ": 3.9, "hole_masses_by_direction_mₑ": {"along b": 1.8, "along c": 6.6, "along a": 15}, "hole_density_of_states_mass_mₑ": 2.6, "effective_density_of_valence_states_at_300_K_per_cm3": 1e+20, "valence_top_at": "Γ", "distance_to_the_next_valence_band_of_its_spin_eV": 0.0, "distance_to_the_valence_top_of_the_other_spin_eV": 0.49}, "ground_state": {"method": "r²SCAN", "program": "dft", "energy_above_hull_meV_per_atom": 40, "magnetic_order": "ferromagnetic", "kind_of_order_is_decided_in_this_method": false}, "notes_on_the_results": {"notes": ["Electrons, whose edge lies at the zone-boundary point k = (0, 0.5, 0.5): 10.8 mₑ along b, 67 along a and 210 along c, with a harmonic mean of 26.6. Their density-of-states mass, that of one band with both spins which would hold as many carriers as all their valleys do, is 13.4 mₑ. Two bands of one spin meet at the edge, to within 5 meV. The other spin's edge lies about 3.05 eV higher.", "The gap of these bands, 0.49 eV, is well under HSE06's, 4.57, so their edges may be other states than the real ones, or have other shapes.", "The remaining notes are on the crystal's structure and ground state.", "The magnetic order is undecided, since the lowest states are too close to rank with confidence.", "The ground state's band edges weren't searched for again with spin–orbit coupling, so its gap with that may be too wide."], "on_the_method": {"known_error": "We have no test on magnets or on bands as narrow as its electrons' and holes', whose masses depend strongly on the functional, and whose real carriers often hop as small polarons."}}, "run_times": {"this_property": ["r²SCAN single point with band energies, 8 runs (28 atoms, 96 k-points, spin-polarised): from 32 s (bands at 1 k-point) to 1.9 min (bands at 160 k-points) on 16 vCPUs (AMD EPYC), summing to 11 min.", "BoltzTraP2, band interpolation and Boltzmann transport (28 atoms, 21 bands, 202 irreducible k-points): 10 s on 4 vCPUs (AMD EPYC).", "Together these used 2.8 vCPU-hours."]}}